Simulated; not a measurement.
{"formula": "TlAsSe2", "space_group": "P2_1/c", "property": "the band gap in LAK, TASK, mTASK or HLE17, semilocal stand-ins for a hybrid", "method": {"name": "a meta-GGA made for gaps, starting from the crystal as relaxed in r²SCAN+rVV10", "program": "VASP 6.6.1", "settings": {"functional": "TASK"}, "run_in": "TASK", "in_general": "Each meta-GGA is self-consistent on the ground state's structure and magnetic order, without spin–orbit coupling. Against measured gaps, our mean signed errors for s–p semiconductors and for insulators over 4.5 eV were: TASK +0.1 and −0.5 eV, mTASK +0.4 and +0.5, LAK −0.2 and −2.4, HLE17 −0.3 and −1.7, and r²SCAN −0.6 and −2.5. All were low for oxides with empty d shells, and TASK averaged −0.7 in oxides and fluorides. VASP gives the levels, and our own scripts find the band edges. Any check in GPAW calls Libxc through a wrapper of our own for LAK and HLE17, and makes some of its PAW files afresh.", "caveats": ["With Tl, Pb or Bi, TASK's gaps lay 0.9 eV over the measured ones on average in our 15 tests, partly for want of spin–orbit coupling."]}, "notes": ["With Tl, Pb or Bi, TASK's gaps lay 0.9 eV over the measured ones on average in our 15 tests, partly for want of spin–orbit coupling."], "structure": {"cell": {"a": 6.258, "b": 23.682, "c": 12.416, "beta": 107.32}, "sites": [["Tl", "4e", 0.0546, 0.1796, 0.2783], ["Tl", "4e", 0.1395, 0.5655, 0.6044], ["Tl", "4e", 0.1523, 0.0771, 0.6179], ["Tl", "4e", 0.3253, 0.172, 0.9959], ["As", "4e", 0.2198, 0.708, 0.0045], ["As", "4e", 0.3701, 0.6871, 0.7456], ["As", "4e", 0.4038, 0.5538, 0.3561], ["As", "4e", 0.4217, 0.0559, 0.3955], ["Se", "4e", -0.0013, 0.6866, 0.7598], ["Se", "4e", 0.1511, 0.6946, 0.478], ["Se", "4e", 0.2209, 0.0631, 0.1636], ["Se", "4e", 0.2255, 0.5638, 0.1488], ["Se", "4e", 0.3423, 0.044, 0.8705], ["Se", "4e", 0.3464, 0.5432, 0.8877], ["Se", "4e", 0.4344, 0.1929, 0.5485], ["Se", "4e", 0.4402, 0.7145, 0.2153]], "relaxed_in": "r²SCAN+rVV10", "starting_structure": "a measured one from the Crystallography Open Database"}, "values": {"band_gap_in_TASK_in_eV": 1.66, "excess_of_the_least_direct_gap_over_the_band_gap_in_TASK_in_eV": 0}, "notes_on_the_results": {"notes": ["Band gap in TASK, by VASP, on the structure that r²SCAN+rVV10 gave: 1.66 eV, direct, at the zone-boundary point k = (0.5, 0, 0). Here k is in the reciprocal axes of the conventional cell.", "Band gap in r²SCAN+rVV10 itself, by our DFT code in the ground state: 1.16 eV, direct, at a point near k = (0.5, 0.23, 0)."]}, "run_times": {"this_calculation": ["VASP, TASK ground state and band-edge search (64 atoms, 8 k-points): 3.1 h on 60 vCPUs (AMD EPYC)."]}}